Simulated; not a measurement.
{"formula": "K5PuF9", "space_group": "Cmc2_1", "property": "orbital make-up of the electronic states", "method": {"name": "r²SCAN+U (U = 1 eV on Pu), with Löwdin's projections of the states", "program": "dft", "known_error": "We haven't tested it with a U on an f shell, and without a U another choice of orbitals often changes a share by 10 to 60% of itself, and typically moves a centre by 0.1 eV, or by 0.3 for an early metal's d and 0.7 for a metal's p."}, "notes": ["The DFT code projects the states on free atoms' orbitals, made orthogonal by Löwdin's method, and our own script averages over energy, so counts and shares are approximate.", "A shell's centre is the mean energy of the middle 80% of its filled states, over all its element's atoms, and its marks are the means around their 10% and 90% points. Its count includes its share of the bonds, so a formally empty shell has one too.", "What a shell has below the lowest energy that is counted, as in the 2s bands of N, O and F, is left out, so its count can be short.", "Energies are from the valence-band top, and states are counted down to −12 eV, or −17 for K 3p. A shell may have gaps between its marks, so its centre is a mean and needn't be a level. Weight in a distant band can pull a mark far out, and the centre too.", "The U lowers the filled states of the shell that it acts on and raises the empty ones, so these figures depend on its size.", "In reality the 5f states of Pu are much changed by spin–orbit coupling and by correlation, which are left out, so their figures are only a rough guide.", "The shares of the highest filled and the lowest empty state are means over any states that are degenerate with them. Those within 0.3 eV can differ, since a flatter band nearby can outweigh that state.", "The rest of the states lies in shells that aren't named, such as most elements' outer s, or in no orbital, as between the atoms. Most metals' empty p shells aren't projected on, so their neighbours' counts and shares take in part of that weight.", "The d shell of Pu is wide enough to take in part of the neighbours' states, so its weight in the filled states can be too high.", "The remaining notes are on the crystal's structure and ground state.", "With spin–orbit coupling a gap in r²SCAN+U is usually too narrow, so it needn't be nearer the real one than the gap without.", "r²SCAN+U can choose the wrong magnetic order, or give one to a crystal that really has none."], "caution": "The crystal's structure or ground state is in some doubt; see the notes after the results.", "values": {"filled_shells": {"K 3p": {"electrons_per_atom": 6.0, "centre_eV": -10.59, "lower_mark_eV": -10.8, "upper_mark_eV": -10.4}, "Pu 6d": {"electrons_per_atom": 1.2, "centre_eV": -3.13, "lower_mark_eV": -4.5, "upper_mark_eV": -2.9}, "Pu 5f": {"electrons_per_atom": 4.5, "centre_eV": -0.96, "lower_mark_eV": -2.8, "upper_mark_eV": 0.0}, "F 2p": {"electrons_per_atom": 5.7, "centre_eV": -2.01, "lower_mark_eV": -3.2, "upper_mark_eV": -0.9}}, "shares_within_0.3_eV_of_the_valence_band_top_percent": {"Pu 5f": 69, "F 2p": 28, "the rest": 3}, "shares_within_0.3_eV_of_the_conduction_band_bottom_percent": {"Pu 5f": 90, "F 2p": 8, "the rest": 2}, "shares_of_the_highest_filled_state_percent": {"Pu 5f": 70, "F 2p": 27, "the rest": 3}, "shares_of_the_lowest_empty_state_percent": {"Pu 5f": 91, "F 2p": 7, "the rest": 2}, "other_spins_edge_below_the_valence_band_top_eV": 0.72, "other_spins_edge_above_the_conduction_band_bottom_eV": 0.96, "top_and_bottom_have_opposite_spins": false}, "structure": {"cell": {"a": 7.834, "b": 12.648, "c": 10.374}, "sites": [["K", "4a", 0, 0.0807, 0], ["K", "8b", 0.2406, 0.1409, 0.3407], ["K", "8b", 0.25, 0.3977, 0.1908], ["Pu", "4a", 0, 0.3389, 0.54], ["F", "4a", 0, 0.0204, 0.2504], ["F", "4a", 0, 0.154, 0.5134], ["F", "4a", 0, 0.2522, 0.7418], ["F", "4a", 0, 0.3026, 0.3278], ["F", "4a", 0, 0.4575, 0.7008], ["F", "8b", 0.182, 0.4652, 0.469], ["F", "8b", 0.2328, 0.2205, 0.0673]], "relaxed_in": "r²SCAN+U (U = 1 eV on Pu)", "starting_structure": "a guess, made by putting other elements into another crystal's structure, and relaxing or resizing it with learned potentials"}, "ground_state": {"method": "r²SCAN+U", "program": "dft", "energy_above_hull_meV_per_atom": 0, "magnetic_order": "ferromagnetic", "kind_of_order_is_decided_in_this_method": false}, "notes_on_the_results": {"notes": ["The highest energy at which K 3p holds most of the states is −10.34 eV, and the next band begins 6.85 eV above that.", "The remaining notes are on the crystal's structure and ground state.", "The ground state's moments on plutonium are the spins alone, without the orbital moments that spin–orbit coupling brings. The real moments on plutonium, and their order, may be quite different, or they may vanish.", "The magnetic order is undecided, since the lowest states are too close to rank with confidence.", "The electrons with a U may settle in several states, and this is the lowest that a search found in this cell."]}, "run_times": {"this_property": ["r²SCAN+U single point with density of states (30 atoms, 48 k-points, 486-point k-mesh for the density of states, spin-polarised): 14 min on 16 vCPUs (Intel Xeon)."]}}